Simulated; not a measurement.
{"formula": "Ba2ZrO3", "space_group": "Immm", "property": "orbital make-up of the electronic states", "method": {"name": "r²SCAN, with Löwdin's projections of the states", "program": "our DFT code", "known_error": "In our tests on 61 crystals, our DFT code and VASP agreed within 0.05 eV on a centre and 1 point on a share nine times in ten, but another choice of orbitals often changes a share by 10 to 60% of itself, and typically moves a centre by 0.1 eV, or by 0.3 for an early metal's d and 0.7 for a metal's p."}, "notes": ["Our DFT code projects the states on free atoms' orbitals, made orthogonal by Löwdin's method, and our own script averages over energy, so counts and shares are approximate.", "A shell's centre is the mean energy of the middle 80% of its filled states, over all its element's atoms, and its marks are the means around their 10% and 90% points. Its count includes its share of the bonds, so a formally empty shell has one too.", "What a shell has below the lowest energy that is counted, as in the 2s bands of N, O and F, is left out, so its count can be short.", "Energies are from the Fermi level, and states are counted down to −12 eV, or −17 for Ba 5p. A shell may have gaps between its marks, so its centre is a mean and needn't be a level. Weight in a distant band can pull a mark far out, and the centre too.", "Densities of states are of both spins, and are converged to about 5%, except beside narrow peaks and in dips. Those at the Fermi level are averaged over about 0.1 eV, so beside a steep edge they take in its tail.", "The rest of the states lies in shells that aren't named, such as most elements' outer s, or in no orbital, as between the atoms. Most metals' empty p shells aren't projected on, so their neighbours' counts and shares take in part of that weight.", "The empty d shell of Ba is projected on for the shares, and not for the counts.", "The d shell of Ba is wide enough to take in part of the neighbours' states, so its weight at the Fermi level can be too high.", "These states are calculated without spin–orbit coupling, which would split Ba 5p."], "caution": "The crystal's structure or ground state is in some doubt; see the notes after the results.", "structure": {"cell": {"a": 3.949, "b": 4.24, "c": 13.744}, "sites": [["Ba", "4i", 0, 0, 0.3508], ["Zr", "2a", 0, 0, 0], ["O", "2d", 0.5, 0, 0.5], ["O", "4i", 0, 0, 0.1518]], "relaxed_in": "r²SCAN", "starting_structure": "a calculated one from the Alexandria database"}, "values": {"filled_shells": {"Ba 5p": {"electrons_per_atom": 5.9, "centre_eV": -14.11, "lower_mark_eV": -14.5, "upper_mark_eV": -13.5}, "Zr 4d": {"electrons_per_atom": 2.3, "centre_eV": -3.71, "lower_mark_eV": -6.3, "upper_mark_eV": -0.4}, "O 2p": {"electrons_per_atom": 5.1, "centre_eV": -4.85, "lower_mark_eV": -6.0, "upper_mark_eV": -3.9}}, "states_at_the_fermi_level_per_eV_per_atom": 0.12, "mean_states_per_eV_per_atom_in_ranges_from_the_fermi_level": {"−1.5 to 0 eV": 0.13, "−0.3 to 0 eV": 0.26, "0 to 0.3 eV": 0.12, "0 to 1.5 eV": 0.34}, "shares_at_the_fermi_level_percent": {"Ba 5d": 54, "Zr 4d": 33, "O 2p": 3, "the rest": 10}, "states_at_the_fermi_level_per_eV_per_atom_of_its_element": {"Ba 5d": 0.2, "Zr 4d": 0.24, "O 2p": 0.008}}, "ground_state": {"method": "r²SCAN", "program": "our DFT code", "energy_above_hull_meV_per_atom": 121, "magnetic_order": "none"}, "notes_on_the_results": {"notes": ["Within 1.5 eV of the Fermi level the density of states, per eV and atom and averaged over about 0.1 eV, is highest (0.47) at the upper end of that range. Within 1.5 eV of the Fermi level it is lowest (0.081) at +0.05 eV.", "The remaining notes are on the crystal's structure and ground state.", "The ground state's bands, in r²SCAN, touch or overlap only slightly, and that functional can close a real gap."]}, "run_times": {"this_property": ["Our DFT code, r²SCAN single point with density of states, 2 runs (6 atoms, 9×9×9 k-mesh, 17×17×17 k-mesh for the density of states): 18 to 20 s each on 16 vCPUs (AMD EPYC).", "Of these, the runs added for the analysis of the shells (methods run: r²SCAN) used 5.3 vCPU-minutes.", "Of these, the runs added for the analysis of the Fermi level (methods run: r²SCAN) used 4.8 vCPU-minutes.", "A calculation may also rest on runs that weren't added for it."]}}